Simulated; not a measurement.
{"formula": "MgHg3Se4", "space_group": "P-43m", "property": "self-trapping of a carrier as a small polaron", "of": {"carrier": "electron"}, "method": {"name": "r²SCAN+rVV10 supercell at one k-point, searched from several distortions in PBEsol, with the carrier's self-interaction avoided by taking its energy from an orbital of the distorted, neutral cell and its forces from a run with a twentieth of it", "program": "VASP 6.6.1, with our DFT code for the permittivities", "known_error": "In 34 cases in oxides and halides, of which only three were free holes, it agreed with measurement on whether a carrier traps itself."}, "notes": ["A starting distortion around a single atom was calculated for Hg, and for no other element.", "The values leave out spin–orbit coupling.", "The remaining notes are on the crystal's structure and ground state.", "The ground state's two gaps alone don't show whether spin–orbit coupling has inverted the bands."], "caution": "Some of these results are doubtful; see the notes after them.", "structure": {"cell": {"a": 6.089}, "sites": [["Mg", "1a", 0, 0, 0], ["Hg", "3c", 0, 0.5, 0.5], ["Se", "4e", 0.2437, 0.2437, 0.2437]], "relaxed_in": "r²SCAN+rVV10", "starting_structure": "a calculated one, made by putting other elements into a structure from the Materials Project or the Crystallography Open Database and relaxing it with the learned potential PET-OMat"}, "values": {"trapping_energy_eV": 0.0}, "ground_state": {"method": "r²SCAN+rVV10", "program": "our DFT code", "energy_above_hull_meV_per_atom": 37, "magnetic_order": "none"}, "notes_on_the_results": {"notes": ["The supercell has 48 atoms, and its images lie 10.5 Å apart. In that cell, at one mean-value k-point, away from Γ, VASP relaxed two starting distortions with PBEsol, in which none bound the electron, and then the likeliest of them with r²SCAN+rVV10. In r²SCAN+rVV10, at that k-point, the undistorted cell's lowest empty orbital is 61% on Se and 37% on Hg, counting only what lies within spheres about the atoms, which would miss much of it if it is s-like.", "No self-trapped electron was found. From the likeliest starting structure it spread too far to count as localised in both functionals, even when the forces that it exerts on the atoms were artificially increased. So the trapping energy is given as 0. A large polaron, wider than the cell, isn't ruled out.", "Another form of this crystal is 1 meV per atom lower, so this one may be unstable to a distortion that this supercell can't hold.", "The remaining notes are on the crystal's structure and ground state.", "In r²SCAN+rVV10, a gap as narrow as this crystal's is often half the real one, or less."]}, "run_times": {"this_property": ["Our DFT code, r²SCAN single point, 2 runs (8 atoms): 5 s (54 k-points) and 7 s (256 k-points) on 4 vCPUs (AMD EPYC).", "Our DFT code, r²SCAN single point with band energies, 3 runs (8 atoms, 5×5×5 k-mesh): from 6 s (bands at 2 k-points) to 10 s (bands at 36 k-points) on 4 vCPUs (AMD EPYC), summing to 25 s.", "Our DFT code, r²SCAN DFPT permittivity and Born charges with their ground state (8 atoms, 32 k-points): 3.6 min on 4 vCPUs (AMD EPYC).", "Our DFT code, r²SCAN DFPT Γ-point phonons with their ground state (8 atoms, 32 k-points): 11 min on 4 vCPUs (AMD EPYC).", "pydefect, finite-size charge corrections: 3 s on 4 vCPUs (AMD EPYC)."]}}